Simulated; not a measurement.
{"fragment": "P2", "formula": "P2", "face": "Mo(321)", "about": "Part of a survey of atoms and small clusters of C, B, Si and P, some with N or O, which a precursor or co-reactant might leave in the thermal atomic layer deposition of Mo on itself. The slab was cut from the crystal at rev-vdW-DF2's lattice (a = 3.149 Å), and is 8.2 Å thick, with its lowest 45% of atoms held. It has narrow (110) terraces, between close-packed steps. In rev-vdW-DF2's tests of this slab with Cl, CO and an adatom, a finer k-mesh than the energies' moved an energy of adsorption by up to 0.02 eV (0.9%), a wider cell (where the site was the same) by 0.010 eV (0.5%), and more held layers by 0.007 eV (0.4%), where the percentages are of those energies' mean size.", "method": "Plane-wave PAW DFT. rev-vdW-DF2 made the structures and vibrations, from starts that learned potentials proposed, and r²SCAN+rVV10, optB88-vdW and RPBE are single points on those structures. optB88-vdW is close kin to rev-vdW-DF2, so their agreement shows little, and RPBE has no dispersion, so it binds large fragments too weakly. A star marks what is adsorbed. Each fragment is alone in its cell on a clean face, where a film that grows is crowded and rough. Energies are electronic, with no zero-point energy unless they say so. The slab is Mo66, with its lowest 30 atoms held, in a cell of 1.11 nm² by 22.5 Å, with a dipole correction. Its k-mesh is 2×2 shifted for structures and 3×3 for energies, which are extrapolated from a Gaussian smearing of 0.2 eV. Each energy had a search for lower electronic states. rev-vdW-DF2's also tested for a magnet, and the other methods have spin only where it found one. Free molecules and solids were relaxed in rev-vdW-DF2 too, in cells and meshes of their own, and each method has one cutoff for them and the slab. Atoms count as bonded within 1.22 times the sum of their covalent radii plus 0.1 Å, and hollows of different stacking aren't told apart. Wavenumbers are with the slab held still, so by the reduced mass the stretch of a bond to one of its atoms is too low, by up to about half where that atom is much the lighter.", "search": "The learned potential PET-MAD relaxed 40 starts, which were made by docking it at random sites. It then tried 16 changes to the lowest. Another learned potential relaxed 48 more starts. DFT relaxed 3 of the proposed structures.", "known_errors": ["Against 9 binding energies of H, O and small molecules on Ru, Rh and Ir, derived from measurements, the mean absolute error was 0.33 eV (29% of the mean size) in rev-vdW-DF2, 0.49 (43%) in r²SCAN+rVV10, 0.33 (29%) in optB88-vdW and 0.29 (25%) in RPBE. In rev-vdW-DF2, all of them were too strong. RPBE's error is mostly that of NH₃ and two alkanes, which it binds too weakly or not at all. In rev-vdW-DF2, 7 differences between them of over 0.2 eV (0.61 on average) were 25% off, and 100% had the right sign. So rev-vdW-DF2 missed our pass mark (0.2 eV and 25%, with differences under 50% off and 85% right in sign). Trends between faces are barely tested. No measured case had a halogen, a precursor or a large ligand, or was on Mo or a compound.", "No measured case had B, Si, P, a bare cluster or a C–C scission, and the error in an energy of formation grows with each atom.", "A random 75 early fragments were searched again, about three times as hard and from another seed. In rev-vdW-DF2 that found a state over 0.1 eV lower (3% of a mean formation energy) in 6 of them, by at most 0.8 eV. The larger ones among them had had about 50 to 65 starts on PET-MAD, where later ones have 112."], "first_starts_that_became_something_else_on_PET-MAD": {"2 P*": 16}, "formation_energy_eV": {"reaction": "2 PH3(g) → P2* + 3 H2(g)", "rev-vdW-DF2": -3.82, "r²SCAN+rVV10": -4.05, "optB88-vdW": -3.67, "RPBE": -3.12, "range": "0.93 eV, 25% of their mean size (0.38 eV without RPBE)", "signs": "agree"}, "formation_energy_per_atom_eV": {"rev-vdW-DF2": -1.91, "r²SCAN+rVV10": -2.03, "optB88-vdW": -1.84, "RPBE": -1.56}, "in_rev-vdW-DF2": {"bonded": "P to 6 Mo; P to 2 Mo", "bonds_to_the_slab_Å": {"P1–Mo(s)": [2.44, 2.45, 2.71, 2.74, 2.95, 3.09], "P2–Mo(s)": [2.47, 2.5]}, "own_bonds_Å": {"P1–P2": 2.22}, "bader_charge_e": -1.07, "bader_charges_e": {"P1": -0.64, "P2": -0.42}, "work_function_eV": {"clean": 4.45, "with_it": 4.73}, "d_band_centre_of_the_bonded_atoms_when_clean_eV": -0.2, "largest_move_of_a_slab_atom_Å": 0.15, "wavenumbers_cm-1": "140 150 178 257 283 428", "poses_and_their_eV_above_it_on_the_structures_mesh": [["P to 6 Mo; P to 2 Mo", 0.0], ["P to 3 Mo (×2)", 0.2]], "structure_Å": "P1 0.00 0.00 0.60; P2 -1.44 -0.95 2.00; Mo(s) -1.11 0.25 -1.56; Mo(s) 0.95 -1.63 -1.38; Mo(s) -0.12 2.65 -0.69; Mo(s) 1.92 0.81 -0.70; Mo(s) -1.04 -2.44 0.07; Mo(s) -3.01 -0.49 0.12"}, "doubts": ["Some of these results are doubtful; see the notes after them."], "notes_on_the_results": {"doubts": ["In DFT 1 of its 3 starts didn't stay whole, and the lowest of those became 2 P*, so this minimum may be a high and short-lived one, whose energy is no guide to how strongly the face binds it."]}, "run_times": ["a search for a fragment's poses with the learned potential PET-MAD (68 atoms): 88 s on 16 vCPUs (AMD EPYC).", "relaxations with a learned potential, and not DFT (68 atoms): 7 s on one shared H100.", "rev-vdW-DF2 relaxation of a slab, 4 runs (66 to 68 atoms): 29 to 146 s each on 16 vCPUs (AMD EPYC).", "rev-vdW-DF2 single point on a slab, with a search for lower electronic states, 3 runs (66 to 68 atoms): 15 to 1,480 s each on 16 vCPUs (AMD EPYC, Intel Xeon).", "r²SCAN+rVV10 single point on a slab, with a search for lower electronic states, 2 runs (66 to 68 atoms): 109 to 611 s each on 16 vCPUs (AMD EPYC, Intel Xeon).", "optB88-vdW single point on a slab, with a search for lower electronic states, 2 runs (66 to 68 atoms): 31 to 42 s each on 16 vCPUs (AMD EPYC).", "RPBE single point on a slab, with a search for lower electronic states, 2 runs (66 to 68 atoms): 29 to 52 s each on 16 vCPUs (AMD EPYC, Intel Xeon).", "rev-vdW-DF2 force constants of an adsorbate by finite differences in the DFT code (68 atoms): 138 s on 16 vCPUs (AMD EPYC)."]}